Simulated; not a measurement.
{"formula": "TlGdS2", "space_group": "P6_3/mmc", "property": "refractive index and optical absorption", "method": {"name": "r²SCAN+rVV10 by independent particles, moved to HSE06's gap, without excitons, local fields, phonons or spin–orbit coupling", "program": "dft", "known_error": "We have no test on magnets, and in our tests on 54 other crystals with direct gaps over 1.2 eV, it missed the refractive index measured below the gap by 3% on average."}, "notes": ["In a magnet one shift for all transitions is crude, and those within an ion's own shell, which colour many such crystals, are missing. If p, d or f levels of Tl form a band edge, spin–orbit coupling mixes them, which can brighten a weak or forbidden transition, though not one that parity forbids. r²SCAN+rVV10 misplaces the f levels of Gd, so the transitions from or to them are unreliable.", "The onsets share the error of HSE06's gap. In our tests on 56 compounds of Tl, Pb or Bi, HSE06 without spin–orbit coupling missed the measured gap by 0.5 eV on average, and was usually too wide.", "The remaining notes are on the crystal's structure and ground state.", "The gap in r²SCAN+rVV10 is typically 20 to 30% too narrow, by our tests.", "With spin–orbit coupling a gap in r²SCAN+rVV10 is usually too narrow, so it needn't be nearer the real one than the gap without.", "r²SCAN+rVV10 can choose the wrong magnetic order, or give one to a crystal that really has none."], "caution": "Some of these results are doubtful; see the notes after them.", "structure": {"cell": {"a": 4.03, "c": 14.935}, "sites": [["Tl", "2c", "1/3", "2/3", 0.25], ["Gd", "2a", 0, 0, 0], ["S", "4f", "1/3", "2/3", 0.6009]], "relaxed_in": "r²SCAN+rVV10", "starting_structure": "a calculated one from the Alexandria database"}, "values": {"refractive_index_at_long_wavelengths": 2.61, "electronic_permittivity": 6.8, "refractive_index_at_589_nm": 2.8, "refractive_index_at_589_nm_by_polarisation": {"across c": 2.78, "along c": 2.84}, "birefringence_at_long_wavelengths": 0.052, "birefringence_at_589_nm": 0.06, "abbe_number": null, "onset_of_direct_absorption_at_1_per_μm_eV": 3.16, "onset_above_band_gap_eV": 1.02, "onset_of_direct_absorption_at_10_per_μm_eV": 3.52, "direct_absorption_at_589_nm_per_μm": 0, "efficiency_of_an_ideal_solar_cell_0.5_μm_thick_by_direct_absorption_percent": 2.5}, "ground_state": {"method": "r²SCAN+rVV10", "program": "dft", "energy_above_hull_meV_per_atom": 0, "magnetic_order": "antiferromagnetic"}, "notes_on_the_results": {"notes": ["Every transition is moved up by 0.37 eV, which makes the least direct gap 2.27 eV, as in HSE06. The band gap in HSE06 is 2.13 eV, and without phonons nothing is absorbed between the two.", "The transition across r²SCAN+rVV10's least direct gap is forbidden or nearly so: its Kane energy 2|p|²/m is under 0.01 eV. The first transition at that point whose mean Kane energy is 1 eV or more lies 1.26 eV higher.", "Direct absorption that is under 1 per μm, but can still matter in a thick piece, begins at the least direct gap of 2.27 eV.", "The polarisations' onsets lie close together: their spread, from where one reaches 1 per μm to where all do, is 0.05 eV.", "Up to 9 eV, the mean ε₂, smoothed by 0.1 eV, has peaks of 14 at 4.7 eV and 12 at 5.8 eV.", "The mean index rises by 0.1731 from 656 to 486 nm, for an Abbe number of 10.4, which doesn't count, since the crystal absorbs at or near those wavelengths.", "Sunlight (AM1.5G) offers 11.8 mA/cm² above the band gap of 2.13 eV, of which a film 500 nm thick on a mirror, with no reflection at its front, absorbs 1.5 by direct transitions. With only the radiative loss of a perfect absorber with that gap, a film's efficiency would be 2.5%.", "The order of its spins splits polarisations that the given structure makes alike, so the spread of the onsets is unsure, and the birefringence may owe something to that order.", "Spin–orbit coupling, which is left out, narrows the band gap by an estimated 0.20 eV, and may move the onsets by as much. The absorption at 589 nm could then be much stronger."]}, "run_times": {"this_property": ["HSE06 single point with band energies (16 atoms, 20 k-points, bands at 8 k-points, spin-polarised): 87 s on 16 vCPUs (Intel Xeon).", "PBEsol+U single point (16 atoms, 8 k-points, spin-polarised): 9 s on 4 vCPUs (Intel Xeon).", "HSE06 single point (16 atoms, 20 k-points, spin-polarised): 27 s on 16 vCPUs (Intel Xeon).", "r²SCAN+rVV10 single point with independent-particle optics (16 atoms, 150 k-points, 210 bands, k·p interpolation between the k-points, spin-polarised): 2.7 min on 16 vCPUs (Intel Xeon).", "r²SCAN+rVV10 single point with independent-particle optics (16 atoms, 150 k-points, 1 k-point for the optics, 77 empty bands, spin-polarised): 43 s on 16 vCPUs (Intel Xeon).", "Together these used 85 vCPU-minutes."]}}